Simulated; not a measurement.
{"formula": "C20H26CdN4O12S2", "space_group": "P-1", "property": "Bader charges", "method": {"name": "r²SCAN+rVV10, with Bader's analysis of the density", "program": "our DFT code", "known_error": "In our tests on over 100 crystals, our DFT code's and VASP's mean charges of an element differed by 0.01 e in the median, and by about 0.3 e at most, in perchlorates, where our DFT code's match a calculation with all the electrons."}, "notes": ["Sites are numbered by element in the order of the structure's list, and are given only where an element's atoms differ by 0.05 e or more.", "A Bader charge is not an oxidation state: in a salt it's usually smaller, and in an alloy it also counts how the atoms share the space.", "Our own script averages the atoms' charges, and gives any maximum of the density on a bond between two like atoms of a non-metal or metalloid to those atoms.", "The remaining notes are on the crystal's structure and ground state.", "The gap in r²SCAN+rVV10 is typically 20 to 30% too narrow, by our tests."], "structure": {"cell": {"a": 6.811, "b": 9.374, "c": 9.927, "alpha": 74.76, "beta": 89.06, "gamma": 76.21}, "sites": [["N", "2i", 0.0307, 0.7986, 0.2014], ["N", "2i", 0.4133, 0.3735, 0.8534], ["H", "2i", 0.0194, 0.0597, 0.6662], ["H", "2i", 0.0429, 0.257, 0.4566], ["H", "2i", 0.0751, 0.4219, 0.2905], ["H", "2i", 0.0857, 0.6365, 0.09], ["H", "2i", 0.0952, 0.8332, 0.8136], ["H", "2i", 0.2362, 0.014, 0.4429], ["H", "2i", 0.3054, 0.874, 0.8314], ["H", "2i", 0.3459, 0.5974, 0.8633], ["H", "2i", 0.3672, 0.9577, 0.5841], ["H", "2i", 0.3796, 0.3392, 0.9603], ["H", "2i", 0.4007, 0.6978, 0.6129], ["H", "2i", 0.4522, 0.7697, 0.4159], ["H", "2i", 0.4797, 0.1524, 0.8352], ["Cd", "1a", 0, 0, 0], ["C", "2i", 0.0023, 0.1754, 0.6728], ["C", "2i", 0.008, 0.5618, 0.4378], ["C", "2i", 0.0153, 0.2886, 0.5538], ["C", "2i", 0.0488, 0.5346, 0.3068], ["C", "2i", 0.0571, 0.655, 0.1927], ["C", "2i", 0.391, 0.5228, 0.7957], ["C", "2i", 0.4241, 0.576, 0.6563], ["C", "2i", 0.467, 0.2705, 0.7797], ["C", "2i", 0.4817, 0.4728, 0.5751], ["C", "2i", 0.5023, 0.3173, 0.6396], ["O", "2i", 0.1353, 0.1524, 0.2739], ["O", "2i", 0.1952, 0.8351, 0.8831], ["O", "2i", 0.2628, 0.0907, 0.0595], ["O", "2i", 0.2739, 0.9309, 0.5276], ["O", "2i", 0.3111, 0.3168, 0.1141], ["O", "2i", 0.4957, 0.0658, 0.2494], ["S", "2i", 0.3008, 0.1564, 0.1746]], "relaxed_in": "r²SCAN+rVV10", "starting_structure": "a measured one from the Crystallography Open Database"}, "values": {"mean_charges_e": {"N": -1.36, "H": 0.32, "Cd": 1.39, "C": 0.2, "O": -1.37, "S": 4.06}, "charges_of_unlike_sites_e": {"N1": -1.33, "N2": -1.39, "H1": 0.13, "H2": 0.12, "H3": 0.11, "H4": 0.1, "H5": 0.63, "H6": 0.62, "H7": 0.64, "H8": 0.16, "H9": 0.61, "H10": 0.57, "H11": 0.16, "H12": 0.15, "H13": 0.19, "C1": 0.53, "C2": -0.02, "C3": -0.03, "C4": -0.03, "C5": 0.53, "C6": 0.5, "C7": 0.01, "C8": 0.49, "C9": -0.01, "C10": 0.0, "O1": -1.43, "O2": -1.26, "O3": -1.42, "O4": -1.25, "O5": -1.42, "O6": -1.43}, "mean_basin_volumes_Å3": {"N": 13.7, "H": 4.0, "Cd": 14.9, "C": 10.0, "O": 17.2, "S": 3.6}}, "ground_state": {"method": "r²SCAN+rVV10", "program": "our DFT code", "energy_above_hull_meV_per_atom": 174, "magnetic_order": "none"}, "run_times": {"this_property": ["Our DFT code, r²SCAN+rVV10 single point with Bader charges (65 atoms, 72 k-points): 59 s on 16 vCPUs (AMD EPYC)."]}}